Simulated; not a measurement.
{"formula": "La8RuIn2", "space_group": "C2/m", "property": "optical response and colour of a metal", "method": {"name": "r²SCAN", "program": "our DFT code", "known_error": "In our tests on 21 metals, its reflectance near 633 nm missed the measured one by 4 percentage points in the median, but by 19 to 28 in copper, TiN and AuAl₂, and in an earlier test by 38 in VN."}, "notes": ["The spectrum is that of independent particles, without local fields or spin–orbit coupling. The free electrons' damping isn't calculated, but taken as 0.1 eV. The transitions between bands are smeared by 0.1 eV, and their lifetimes, which would smooth peaks and dips, are left out.", "A reflectance is a flat surface's at normal incidence, and the colour is that of its mirror reflection in daylight. They and ε are means over polarisations. The film is free-standing and has that mean ε, and the sunlight is AM1.5G. The sphere is far smaller than the wavelength, and a value for a range is a mean over photon energy.", "r²SCAN misplaces the f levels of La, so the transitions from or to them are unreliable.", "The lowest plasmon is taken as the first energy at which ε₁ rises through zero with an ε₂ under 2, or under 5 if that zero is sharp. The strongest peak of energy loss can lie far higher. Over 8 eV ε₁ often grazes zero, so the plasmon can be many eV wide, and another zero could have counted. Its energy hasn't been tested against measurement."], "values": {"unscreened_plasma_energy_of_free_electrons_eV": 2.25, "least_unscreened_plasma_energy_over_polarisations_eV": 1.92, "polarisation_of_plasmon_and_onset": "in the direction in which the crystal conducts best", "lowest_plasmon_eV": 11.1, "interband_onset_eV": null, "reflectance_percent": {"450 nm": 61, "550 nm": 60, "633 nm": 60, "650 nm": 60}, "permittivity_at_633_nm": {"ε1": -3.4, "ε2": 24}, "interband_ε2": {"0.5 eV": 69, "0.75 eV": 53, "1 eV": 42, "1.25 eV": 35, "1.5 eV": 32, "2 eV": 24, "3 eV": 13, "5 eV": 5.8}, "plasmonic_quality_−ε1/ε2_at_633_nm": 0.14, "colour_CIELAB": {"L*": 82, "a*": -1, "b*": -1, "C*": 1}, "sunlight_absorbed_by_an_opaque_piece_percent": 38, "daylight_through_a_10_nm_film_percent": 19, "width_of_hyperbolic_range_eV": 0.0, "absorption_of_a_small_sphere_in_water_um2_per_um3": {"400 to 700 nm": 14, "700 to 1350 nm": 4.2}, "mean_interband_ε2_from_800_to_2500_nm": 44}, "structure": {"cell": {"a": 18.64, "b": 5.695, "c": 7.05, "beta": 111.33}, "sites": [["La", "4i", 0.0923, 0, 0.3954], ["La", "4i", 0.1441, 0, 0.9149], ["La", "4i", 0.2895, 0, 0.7593], ["La", "4i", 0.4981, 0, 0.2188], ["Ru", "2a", 0, 0, 0], ["In", "4i", 0.3232, 0, 0.3151]], "relaxed_in": "r²SCAN", "starting_structure": "a calculated one from the Alexandria database"}, "ground_state": {"method": "r²SCAN", "program": "our DFT code", "energy_above_hull_meV_per_atom": 32, "magnetic_order": "none"}, "repeats": [{"of": "a metal's optical spectrum", "report": ["Where the record gives no value, any figure that this repeat has for it isn't a value either.", "Optical spectrum by independent particles, in VASP with r²SCAN, on the structure that r²SCAN relaxed in our DFT code, without local fields or spin–orbit coupling. It takes from our DFT code what the highest bands add to ε₁. The free electrons' damping isn't calculated, but taken as 0.1 eV. VASP smears the transitions by 0.25 eV, against 0.1 in our DFT code, so more of the lowest ones' absorption can show at 0.5 eV.", "The free electrons' plasma energy is 2.23 eV (2.6 at 48° from c, 2.2 at 27° from a and 1.9 along b). The plasmon is given for light polarised in the direction in which the crystal conducts best. That polarisation's ε₁ first rises through zero at 0.19 eV, but with an ε₂ of 196 that is too damped to count as a plasmon. The lowest zero that is sharp, or has little loss, is the plasmon at 11.04 eV.", "The transitions between bands give a mean ε₂ of 78 at 0.5 eV, 42 at 1 eV, 24 at 2 eV, 13 at 3 eV and 5.7 at 5 eV. For light polarised in the direction in which the crystal conducts best, their ε₂ is already over 1 at 0.3 eV, the lowest energy that is looked at, so no onset is given. A clear window, in which it stays under 1 just above the plasmon, is looked for only where the plasmon lies under 5 eV.", "At 633 nm (1.96 eV) the mean ε is −3.2 + 25i, so that −ε₁/ε₂ is 0.13, and a flat surface reflects 60%, as a mean over polarisations. With the polarisation, the reflectance runs from 58 to 61%, a contrast of 2 points by the unrounded values.", "It reflects 60% at 450 nm, 60% at 550 nm and 60% at 650 nm. In daylight that is a lightness L* of 82, with a* = 0 (red is positive and green negative) and b* = −1 (yellow is positive and blue negative), for a chroma of 1.", "An opaque piece absorbs 38% of sunlight (AM1.5G), and a free film 10 nm thick, with its ε averaged over directions, would pass 19% of daylight.", "A sphere of it in water, far smaller than the wavelength, has a cross-section for absorption, in μm² for each μm³, of 14 from 400 to 700 nm and 4.2 from 700 to 1350 nm, as means over photon energy. It has no strong, clear peak between 0.5 and 5 eV, but rises to 95 by 5 eV. The sphere's plasmon needs ε₁ near −3.5 and a small ε₂.", "From 800 to 2500 nm the transitions between bands give a mean ε₂ of 45. Within that range their ε₂ is 78 at 0.5 eV, 54 at 0.75 eV, 42 at 1 eV, 36 at 1.25 eV and 32 at 1.5 eV.", "From 0.43 eV to 1.77 eV, ε₁ is negative for one polarisation and positive for another. But to count as hyperbolic it has to be larger in size than ε₂ in both, and no such range is 0.05 eV wide. Within that stretch it comes nearest at 1.00 eV, where ε is −5.9 + 43i nearly perpendicular to the ab plane and 10 + 42i along b.", "These values are from the mean of the spectra on several k-meshes, whose plasma energies are 2.2, 2.2 and 2.2 eV."]}], "notes_on_the_results": {"notes": ["The free electrons' plasma energy is 2.25 eV (2.6 at 47° from c, 2.2 at 26° from a and 1.9 along b). The plasmon is given for light polarised in the direction in which the crystal conducts best. With the transitions between bands, the lowest plasmon lies at 11.10 eV, where that polarisation's ε₁ rises through zero and ε₂, with the free electrons' part, is 0.54.", "For light polarised in the direction in which the crystal conducts best, the ε₂ of the transitions between bands is already over 1 at 0.3 eV, the lowest energy that is looked at, so no onset is given. A clear window, in which it stays under 1 just above the plasmon, is looked for only where the plasmon lies under 5 eV.", "At 633 nm, depending on the polarisation, the reflectance runs from 58 to 61%, a contrast of 2 points by the unrounded values.", "The absorption of a small sphere of it in water has no strong, clear peak between 0.5 and 5 eV, but rises to 93 μm² per μm³ by 5 eV. The sphere's plasmon needs ε₁ near −3.5 and a small ε₂.", "From 0.3 eV, the lowest energy that is looked at, to 1.75 eV, ε₁ is negative for one polarisation and positive for another. But to count as hyperbolic it has to be larger in size than ε₂ in both, and no such range is 0.05 eV wide. Within that stretch it comes nearest at 0.38 eV, where ε is −25 + 114i at 53° from c and 17 + 76i along b."]}, "run_times": {"this_property": ["Our DFT code, r²SCAN single point with independent-particle optics (11 atoms, 200 k-points, 100-point k-mesh for the optics, 261 bands, k·p interpolation between the k-points): 75 s on 16 vCPUs (AMD EPYC)."]}}